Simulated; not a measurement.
{"formula": "Ba2SnSbSe5", "space_group": "Cmc2_1", "property": "electric field gradients and quadrupole couplings", "method": {"name": "r²SCAN+rVV10", "program": "dft", "known_error": "In our tests on 74 crystals, 83 quadrupole couplings of various elements lay typically 10% from the measured ones, and within 25% four times in five, though small ones can be far off."}, "notes": ["The gradients are for atoms at rest. Vzz is the tensor's principal value of largest size. A coupling is the size of eQVzz/h, for the isotope's tabulated quadrupole moment Q (Stone, IAEA, INDC(NDS)-0833, 2021). A site's number counts its element's sites in the structure's order.", "Spin–orbit coupling is left out, which can move the gradients at and beside Sn and Sb. In our tests it moved some heavy elements' by next to nothing, and Bi's in Bi₂Se₃ by over half."], "caution": "Some of these results are doubtful; see the notes after them.", "structure": {"cell": {"a": 4.647, "b": 18.718, "c": 12.581}, "sites": [["Ba", "4a", 0, 0.1148, 0], ["Ba", "4a", 0, 0.126, 0.3817], ["Sn", "4a", 0, 0.4404, 0.2368], ["Sb", "4a", 0, 0.2187, 0.665], ["Se", "4a", 0, 0.0402, 0.6462], ["Se", "4a", 0, 0.2865, 0.0279], ["Se", "4a", 0, 0.3107, 0.3238], ["Se", "4a", 0, 0.3562, 0.6883], ["Se", "4a", 0, 0.4976, 0.9196]], "relaxed_in": "r²SCAN+rVV10", "starting_structure": "a calculated one from the Alexandria database"}, "values": {"sites": {"Ba1": {"Vzz_1e21_V_per_m2": 6.03, "asymmetry": 0.89, "isotope": "137Ba", "quadrupole_coupling_size_MHz": 34.4, "highest_NQR_line_MHz": 19.4}, "Ba2": {"Vzz_1e21_V_per_m2": -5.87, "asymmetry": 0.67, "isotope": "137Ba", "quadrupole_coupling_size_MHz": 33.5, "highest_NQR_line_MHz": 17.9}, "Sn": {"Vzz_1e21_V_per_m2": -8.63, "asymmetry": 0.9}, "Sb": {"Vzz_1e21_V_per_m2": 15.2, "asymmetry": 0.78, "Vzz_axis": "along a", "isotope": "121Sb", "quadrupole_coupling_size_MHz": 199, "highest_NQR_line_MHz": 54.6}, "Se1": {"Vzz_1e21_V_per_m2": 32.8, "asymmetry": 0.29}, "Se2": {"Vzz_1e21_V_per_m2": 23.4, "asymmetry": 0.92}, "Se3": {"Vzz_1e21_V_per_m2": 14.5, "asymmetry": 0.64}, "Se4": {"Vzz_1e21_V_per_m2": 27.7, "asymmetry": 0.01}, "Se5": {"Vzz_1e21_V_per_m2": 25.9, "asymmetry": 0.14}}}, "ground_state": {"method": "r²SCAN+rVV10", "program": "dft", "energy_above_hull_meV_per_atom": 35, "magnetic_order": "none"}, "notes_on_the_results": {"notes": ["By Löwdin's projections, Sb's p orbital along the axis of Vzz holds 0.76 electrons, and the two across it 0.85 each on average. These counts move charge from anions to cations, so they compare only between sites with like neighbours, and to about 0.03 electron. In our tests an imbalance of under 0.2 electron followed the gradient poorly.", "At Ba1, Ba2, Sn, Se1, Se2, Se3, Se4 and Se5, a coarser mesh of k-points may change the gradient by up to a quarter, or by 0.04 × 10²¹ V/m² where it is small.", "Where the asymmetry is near 1, Vzz's sign and axis say little."]}, "run_times": {"this_property": ["r²SCAN+rVV10 single point with electric field gradients, 2 runs (18 atoms): 60 s (180 k-points) and 73 s (432 k-points) on 16 vCPUs (AMD EPYC).", "r²SCAN+rVV10 single point (18 atoms, 180 k-points): 74 s on 16 vCPUs (Intel Xeon).", "Together these used 55 vCPU-minutes."]}}